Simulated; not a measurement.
{"formula": "SrBi2Ta2O9", "space_group": "Cmc2_1", "property": "a dopant's or impurity's charge states, levels and formation energy", "of": {"defect": "Ga on Bi's site"}, "series": ["Guests on Bi's site in SrBi2Ta2O9 (Cmc2_1)", "Ga on Bi's site in different crystals"], "results": {"r²SCAN": {"method": {"name": "r²SCAN supercell at one k-point, searched from several starting structures in PBEsol, corrected for its size, and set against HSE06's band edges, with the energies of the states that are stable or nearly so from a larger supercell of 252 atoms", "program": "VASP 6.6.1 for the supercells and the alignment of the band edges, and our DFT code for the host's permittivities, gap in HSE06 and competing phases, with our own scripts for the search, the relaxations and the size correction", "known_error": "As it's run here, against 16 measured levels of s and p elements on a site (12 in Si or Ge), this method was 0.09 eV off on average, or 7% of the gap (34% at worst), where guessing mid-gap is 31% off. That passed our mark. It gave no value for 2 more. The tests of the method as it's run here weren't blind: the calculation, and our rules for which values count, were refined after results on those cases had been seen, though nothing was fitted to them. Formation energies were checked only for 8 interstitial 3d metals in Si, and were 0.43 eV (16%) from measured ones on average, and mostly too low.", "formation_energies": "They are VASP's, all lowered by 0.11 eV, which is our DFT code's difference from it on single points at a charge of 0, each with its own elements. That is because VASP's PAW files here are lighter."}, "values": {"host_band_gap_in_HSE06_eV": 3.77, "stable_charges": [0, -2], "further_charges_may_be_stable": true, "transition_levels": [{"charges": "0/-2", "above_valence_band_eV": 3.58, "below_conduction_band_eV": 0.19}], "formation_energy_with_fermi_level_at_valence_band_top_eV": {"0": 1.4, "-1": 5.29, "-2": 8.55}, "formation_energy_with_fermi_level_in_mid_gap_eV": 1.4, "growth_for_these_energies": {"favours_the_defect": "most", "chemical_potentials_from_elements_at_0_K_eV": {"Ga": -3.57, "Bi": -1.73}, "in_equilibrium_with": ["solid Ga₂O₃ from the Materials Project", "solid SrTa₂O₆ from the Materials Project"]}, "capture_of_a_carrier": {"charge_before": -2, "captures": "hole", "zero_phonon_line_eV": 3.27, "relaxation_energy_eV": 1.72, "mean_phonon_energy_meV": 38, "huang_rhys_factor": 45.3, "classical_barrier_to_nonradiative_capture_eV": 0.35, "emission_peak_if_radiative_eV": 1.55, "emission_width_at_300_K_eV": 0.76}}, "bader_charges": {"method": "Bader's partition of r²SCAN's density in our DFT code, on VASP's structures and spins, in units of e. They are usually much smaller than formal charges.", "by_the_cell's_charge": {"0": {"guest": 1.96, "atom_that_it_replaces": 1.98, "nearest_neighbours": [{"element": "O", "count": 5, "mean_charge": -1.26, "in_the_perfect_crystal": -1.23}]}, "−2": {"guest": 0.78, "atom_that_it_replaces": 1.98, "nearest_neighbours": [{"element": "O", "count": 5, "mean_charge": -1.23, "in_the_perfect_crystal": -1.23}]}}}, "second_code": {"method": "Our DFT code repeated the stable states in r²SCAN as single points on VASP's structures and spins, with its own PAW files and its own energies of the elements. It then searched each for a lower electronic state, with the spin free and the atoms held. The structures, the band edges, any change in a larger supercell and any hydrogen-like estimate are taken from the first calculation, so those aren't checked.", "levels_above_valence_band": {"(0/−2)": {"VASP_eV": 3.58, "dft_eV": 3.59, "difference_as_percent_of_the_gap": 0.2}}, "formation_energy_from_the_elements_in_mid_gap": {"VASP_eV": -0.33, "dft_eV": -0.44, "difference_as_percent": -34.7}, "search_by_charge": {"0": "It found no state more than 0.05 eV lower.", "−2": "It found no state more than 0.05 eV lower."}}}, "HSE06": {"method": {"name": "HSE06 supercell at one k-point, with the atoms relaxed from where r²SCAN left them after a search in PBEsol, and corrected for its size, with r²SCAN's changes of energy in a larger supercell of 252 atoms", "program": "Our DFT code, after the semilocal runs in VASP 6.6.1, with our own scripts for the search, the relaxations and the size correction", "known_error": "As it's run here, against 18 measured levels of s and p elements on a site (13 in Si or Ge), this method was 0.08 eV off on average, or 9% of the gap (36% at worst), and mostly too high, where guessing mid-gap is 32% off. That passed our mark. The tests of the method as it's run here weren't blind: the calculation, and our rules for which values count, were refined after results on those cases had been seen, though nothing was fitted to them."}, "values": {"host_band_gap_eV": 3.76, "stable_charges": [0, -2], "further_charges_may_be_stable": true, "transition_levels": [{"charges": "0/-2", "above_valence_band_eV": 3.63, "below_conduction_band_eV": 0.13}]}}, "DD-RSH-CAM": {"method": {"name": "DD-RSH-CAM supercell at one k-point, with the atoms relaxed from where r²SCAN left them after a search in PBEsol, and corrected for its size, with r²SCAN's changes of energy in a larger supercell of 252 atoms", "program": "Our DFT code, after the semilocal runs in VASP 6.6.1, with our own scripts for the search, the relaxations and the size correction", "known_error": "As it's run here, against 16 measured levels of s and p elements on a site (13 in Si or Ge), this method was 0.10 eV off on average, or 10% of the gap (42% at worst), and mostly too high, where guessing mid-gap is 31% off. That passed our mark. It gave no value for 2 more. The tests of the method as it's run here weren't blind: the calculation, and our rules for which values count, were refined after results on those cases had been seen, though nothing was fitted to them."}, "values": {"host_band_gap_eV": 4.43, "stable_charges": [0, -2], "further_charges_may_be_stable": true, "transition_levels": [{"charges": "0/-2", "above_valence_band_eV": 4.19, "below_conduction_band_eV": 0.24}]}}}, "agreement": "The functionals r²SCAN, HSE06 and DD-RSH-CAM agree that this defect can turn negative (an acceptor level), and that it is stable at a charge of 0 and −2. A level counts here however deep it is, and needn't dope the crystal. Further charges may be stable in each. The one level that can be compared is (0/−2): r²SCAN, HSE06 and DD-RSH-CAM put it 95%, 97% and 95% of the way up their gaps, and differ by 2% of the gap. These results aren't independent: the hybrids start from r²SCAN's structures and spins, or from each other's, and try no other charge, and r²SCAN takes HSE06's band edges.", "formation_energy_from_the_elements_in_mid_gap": {"about": "The guest comes from its element at 0 K, and any atom that it replaces returns to its own, so no compound limits their chemical potentials. The Fermi level is in the middle of HSE06's gap, and each method has its own lowest charge there. The elements have r²SCAN's structures and magnetic orders in each method, but for weak moments and moves worth under 0.05 eV, and any change that r²SCAN found in a larger supercell is added in each. Unless it's noted otherwise, the r²SCAN and rev-vdW-DF2 values are VASP's, shifted by our DFT code's difference from it on single points in r²SCAN. The HSE06 value comes from the same code and supercells as its levels, with no dispersion forces. The rev-vdW-DF2 value comes from single points in VASP on r²SCAN's structures and spins, at each charge within 0.5 eV of the lowest in r²SCAN. HSE06's and rev-vdW-DF2's formation energies haven't been checked against measurements.", "r²SCAN": {"program": "VASP, shifted towards our DFT code", "charge": 0, "energy_eV": -0.44}, "HSE06": {"program": "our DFT code", "charge": 0, "energy_eV": -0.7, "by_charge_with_fermi_level_at_valence_band_top_eV": {"0": -0.7, "−2": 6.55}}, "rev-vdW-DF2": {"program": "VASP, shifted towards our DFT code", "charge": 0, "energy_eV": -0.11}, "agreement": {"on_the_sign": "they agree", "spread_eV": 0.59, "spread_as_percent_of_the_mean_size": 142}}, "explaining_quantities": {"about": "These are for the first supercell, and the charges that came out stable, except those whose energy is only an estimate. Each functional relaxes from the last one's structure, and stops once it's predicted to gain under 8 meV more (16 in r²SCAN, after its first step), so distances may be a few hundredths of an Å off its own minimum, or still the last one's. One k-point can split bonds that should be equal, by as much as 6% for a soft centre in a narrow gap, and so a splitting of that size doesn't show a real distortion. A guest's move off its site may be false too. Orbitals are Kohn–Sham ones at the supercell's one k-point, which misses the band edges, and count from that functional's own valence-band top with no correction for the cell's charge, so they aren't transition levels. The nearest atoms needn't all be bonded.", "host_band_edges_on_r²SCAN's_structure_with_the_mean_potentials_aligned": {"r²SCAN": {"valence_band_top_eV": 0.0, "conduction_band_bottom_eV": 2.92}, "HSE06": {"valence_band_top_eV": -0.57, "conduction_band_bottom_eV": 3.2}}, "host_static_permittivity_in_r²SCAN_principal_values": [65.8, 75.7, 85.4], "r²SCAN": {"moments_and_shares": "within VASP's atomic spheres", "nearest_atoms_of_the_replaced_atom_Å": {"O": [2.18, 2.27, 2.32, 2.46, 2.53, 2.61]}, "by_charge": {"0": {"nearest_atoms_Å": {"O": [1.88, 1.9, 1.92, 1.99, 2.03], "Bi": [3.07]}, "guest_off_its_site_Å": 1.53, "largest_move_of_a_host_atom_Å": 0.34, "the_cell's_moment_μB": 0, "highest_filled_orbital": {"eV": -0.02, "percent_on_the_guest": 0}, "lowest_empty_orbital": {"eV": 3.24, "percent_on_the_guest": 0}}, "-2": {"nearest_atoms_Å": {"O": [2.28, 2.28, 2.52, 2.73, 2.78, 2.89]}, "guest_off_its_site_Å": 0.12, "largest_move_of_a_host_atom_Å": 0.37, "the_cell's_moment_μB": 0, "highest_filled_orbital": {"eV": 1.63, "percent_on_the_guest": 55}, "lowest_empty_orbital": {"eV": 3.21, "percent_on_the_guest": 0}}}}, "HSE06": {"moments_and_shares": "Hirshfeld's and Voronoi's, in our DFT code", "nearest_atoms_of_the_replaced_atom_Å": {"O": [2.13, 2.23, 2.31, 2.39, 2.55]}, "by_charge": {"0": {"nearest_atoms_Å": {"O": [1.86, 1.87, 1.9, 2.0, 2.08]}, "guest_off_its_site_Å": 1.56, "largest_move_of_a_host_atom_Å": 0.36, "the_cell's_moment_μB": 0, "highest_filled_orbital": {"eV": -0.02, "percent_on_the_guest": 0}, "lowest_empty_orbital": {"eV": 4.11, "percent_on_the_guest": 0}}, "-2": {"nearest_atoms_Å": {"O": [2.25, 2.26, 2.52, 2.7, 2.82]}, "guest_off_its_site_Å": 0.13, "largest_move_of_a_host_atom_Å": 0.35, "the_cell's_moment_μB": 0, "highest_filled_orbital": {"eV": 1.84, "percent_on_the_guest": 55}, "lowest_empty_orbital": {"eV": 4.08, "percent_on_the_guest": 0}}}}, "DD-RSH-CAM": {"moments_and_shares": "Hirshfeld's and Voronoi's, in our DFT code", "nearest_atoms_of_the_replaced_atom_Å": {"O": [2.11, 2.2, 2.31, 2.34, 2.57]}, "by_charge": {"0": {"nearest_atoms_Å": {"O": [1.84, 1.86, 1.9, 1.94, 2.12]}, "guest_off_its_site_Å": 1.65, "largest_move_of_a_host_atom_Å": 0.41, "the_cell's_moment_μB": 0, "highest_filled_orbital": {"eV": -0.04, "percent_on_the_guest": 0}, "lowest_empty_orbital": {"eV": 4.79, "percent_on_the_guest": 0}}, "-2": {"nearest_atoms_Å": {"O": [2.21, 2.23, 2.51, 2.64, 2.88]}, "guest_off_its_site_Å": 0.14, "largest_move_of_a_host_atom_Å": 0.34, "the_cell's_moment_μB": 0, "highest_filled_orbital": {"eV": 2.12, "percent_on_the_guest": 58}, "lowest_empty_orbital": {"eV": 4.76, "percent_on_the_guest": 0}}}}}, "structure": {"host": {"relaxed_in": "r²SCAN", "relaxed_by": "our DFT code", "cell": {"a": 25.143, "b": 5.553, "c": 5.558}, "sites": [["Sr", "4a", 0, 0.2478, 0], ["Bi", "8b", 0.1999, 0.2819, 0.0875], ["Ta", "8b", 0.0833, 0.2521, 0.4973], ["O", "4a", 0, 0.2068, 0.4833], ["O", "8b", 0.0675, 0.4914, 0.7453], ["O", "8b", 0.0836, 0.0127, 0.2263], ["O", "8b", 0.1567, 0.317, 0.4776], ["O", "8b", 0.2503, 0.0204, 0.2961]], "starting_structure": "a measured one from the Crystallography Open Database"}, "defect_in_r²SCAN": {"supercell_vectors_Å": [[0.0, 0.0, -11.117], [0.0, 11.105, -5.558], [12.571, -2.776, 0.0]], "the_16_nearest_atoms_from_the_guest_by_charge_Å": {"0": [["O", -0.15, -1.36, 1.28], ["O", -0.09, 1.21, -1.47], ["O", -0.03, 1.38, 1.33], ["O", 1.97, -0.2, -0.21], ["O", -0.08, -1.46, -1.41], ["Bi", 1.07, -2.87, 0.26], ["Bi", 1.05, -0.24, -2.9], ["Bi", 1.12, 3.02, 0.21], ["Bi", 1.09, -0.3, 3.03], ["O", -2.56, 2.57, -0.44], ["O", -2.57, 0.34, 2.72], ["Bi", -1.48, 2.49, -2.49], ["Ta", 3.89, 0.0, -0.26], ["Bi", -1.45, 2.38, 2.83], ["O", 2.06, -2.54, 2.44], ["O", -2.58, 0.34, -3.21]], "-2": [["O", 1.34, 1.36, 1.24], ["O", 1.29, -1.44, 1.21], ["O", 1.4, 1.3, -1.64], ["O", 1.39, -1.65, -1.68], ["O", -1.03, 0.29, 2.56], ["O", -1.01, 2.63, -0.64], ["O", -2.88, -1.42, 0.85], ["O", -1.05, -3.29, -0.58], ["O", -3.18, 1.37, 0.92], ["O", -1.04, 0.32, -3.42], ["Bi", 0.04, 2.46, 2.7], ["Bi", 2.5, -0.23, 2.65], ["Ta", -2.84, -0.05, 2.32], ["Bi", 2.56, -2.66, -0.02], ["O", 3.63, -0.46, -0.57], ["Bi", 2.47, 2.77, -0.04]]}}}, "notes": {"on all the methods": ["Charges from 0 to −2 were calculated, in a supercell of 112 atoms whose images lie 11.1 Å apart. There, at one mean-value k-point, away from Γ, VASP relaxed 43 defect structures with PBEsol, and then, with r²SCAN, the best at each charge that the defect held. A relaxation stops, often at its first step in the second functional, once it is predicted to gain under 4 meV more in the first or 8 meV in the second (16 after its first step), and that gain is counted. One that runs out of steps may have up to 50 meV left. The size correction (after Kumagai and Oba) uses a static permittivity of 66 to 85 by axis. Of the structures in PBEsol, 20 began from random distortions, at charges of 0, −1 and −2. Where PBEsol left other forms near the best there, the lowest few were relaxed in r²SCAN too. Last, five in PBEsol began from the best structure of a nearby charge. That stage, with its finds carried to nearby charges, lowered the first supercell's own state by 0.23 eV at 0.", "No run was made at a positive charge, since the search stops where PBEsol shows no level of the defect's own for more holes, so such a state isn't ruled out. That near the conduction-band bottom, and at so high a charge, (0/−2) may not lie in the gap at all, given the error of the correction for the cell's size. No sure result came of the search for a distortion that traps a hole at a charge of −2, so a lower state at a charge of −1 may have been missed.", "Only the nearest neighbours are listed, so longer bonds may be left out.", "Every value leaves out spin–orbit coupling, which in r²SCAN narrows the host's gap by 0.02 eV (1%).", "The host was relaxed with its symmetry kept. On a coarser k-mesh that both codes took, VASP's gap with the supercell's PAW files differs from our DFT code's in HSE06 by −0.061 eV (−1.6%), and in DD-RSH-CAM by −0.062 eV (−1.4%). The conduction-band bottom is set by our DFT code's gap, so depths below it from VASP's cells would change by as much against VASP's own.", "DD-RSH-CAM's share of exact exchange comes from the electronic permittivity in r²SCAN, and wasn't made self-consistent. Fitted to the screening in the random-phase approximation on r²SCAN's bands, its inverse range is 1.40 Å⁻¹.", "The search can still miss a lower structure. In 91 settled defects of a random sample, twelve further random starting structures at each charge that they held lowered the least energy at some Fermi level by over 0.1 eV in 11, in r²SCAN's first supercell. The median of those falls was 0.4 eV (17% of the gap), and the largest 1.9 eV. Counting unstable charges too, 27 of 424 states fell by over 0.1 eV. This record's values include no such further random structures.", "At a charge of 0, the stage with random starts replaced the search's earlier state, for a gain of under 0.5 eV. That earlier state didn't go on to any larger supercell or hybrid, where it could be the lower. ", "To scale any error here, 0.1 eV is 2.7% of this crystal's gap in HSE06. The tests and other runs of ours that the methods' notes cite mostly used earlier builds of the programs."], "on r²SCAN": ["Aligned by the mean electrostatic potential, HSE06's valence-band top lies 0.57 eV below r²SCAN's, and its conduction-band bottom 0.28 eV above r²SCAN's, whose gap is 2.92 eV with the supercell's settings. Unless it is said below, a deep level stays put while those edges move, so its depth changes by that edge's shift.", "With r²SCAN, VASP also relaxed the states that are stable or nearly so in a larger supercell, of 252 atoms whose images lie 15.1 Å apart, and corrected them likewise. That changed their energies by −0.01 eV at 0, −0.02 eV at −1 and −0.05 eV at −2. The results include those changes, while the structures and the relaxation that follows a capture are the first cell's. Any other charge takes the change of the nearest one that was repeated. Counting from the valence-band top, the first cell alone gave (0/−2) at 3.60 eV.", "The level (0/−2) takes more than one electron at once (negative U), and there the charge −1 lies 0.31 eV higher.", "At a charge of −2, it has 5 O at 2.28 to 2.78 Å, where Bi had 6 O at 2.16 to 2.65 Å (of which 1 O is now 2.89 Å away). At a charge of 0, it has 5 O at 1.88 to 2.03 Å, where Bi had 5 O at 2.16 to 2.55 Å (of which 2 O are now 3.65 to 3.75 Å away), and lies 1.5 Å off the site.", "At a charge of −2 the defect can capture a hole from the valence-band top, which frees 3.27 eV. The atoms then move, by 5.7 amu^½ Å in mass-weighted distance, and give 1.72 eV to phonons, so the emission peaks at 1.55 eV. Of that relaxation, 0.31 eV is the correction for the cell's size, mostly for the ions' polarisation beyond it. The motion and its forces are only those within the cell. By the forces that set off that motion, the phonons' mean energy is 38 meV, and so the Huang–Rhys factor is 45. That makes the band 0.60 eV wide at half its height in the cold, and 0.76 eV at 300 K. The two states' parabolas cross 0.35 eV up, which is the classical barrier to capture without light. Any error in HSE06's gap passes into these energies. This capture is at the level (−1/−2), 3.27 eV above the valence-band top and 0.50 eV below the conduction-band bottom. That isn't among the levels above, since the state at a charge of −1 misses being stable by 0.31 eV where it comes nearest. In that state, with one unpaired electron and 58% of the atoms' spin on one Ga, it has 4 O at 1.99 to 2.38 Å, where Bi had 5 O at 2.16 to 2.55 Å (of which 2 O are now 2.95 Å away), and lies 0.5 Å off the site. Stiff modes rule the phonons' mean energy, so the Huang–Rhys factor is a lower bound. The hole is taken from its band's edge, though by this method it first traps itself in this crystal, by 0.61 eV, which would lower the zero-phonon line by as much. In our tests of an earlier version of this method in GaN, emission peaks were 0.15 to 0.9 eV too low, or 4 to 26% of its gap.", "These further numbers aren't settled. At a charge of −1 the search for a trapped hole found one that is bound by 2.96 eV, but its level reached the gap's other edge, where this method can't follow it. The distortion that traps the hole costs 0.62 eV, so that its light would peak at 0.18 eV.", "O₂ is taken as no richer than at 1000 K and 1 bar, and all else is at 0 K.", "The level (0/−2) lies inside r²SCAN's own conduction band, and would leave the gap if it moved with that edge to HSE06's. In such a compound of Bi and Ta, HSE06's gap may be too wide as well as too narrow, and the levels' depths err with it. The edges' error also passes into the formation energies of charged states, and of those with a shallow or localised carrier.", "The chemical potentials rest on energies at 0 K in r²SCAN, by our DFT code, of the elements, the host and any competing phases, each relaxed within its symmetry and searched for lower magnetic states in small cells. Those phases were picked from lists of known and predicted crystals by earlier calculations and learned potentials' estimates, so one may have been missed. Unmeasured cells that seem to be only the host with a little of the guest weren't counted.", "The formation energy depends only on the difference between the two chemical potentials, and other pairs may give the same."], "on HSE06": ["Our DFT code then relaxed the perfect cell and three of the defect's structures in HSE06, on the same lattice. The perfect cell's atoms moved by up to 0.07 Å, which gained 0.29 eV, and the defect's structures were given the same moves beforehand. The valence-band top and the gap of 3.76 eV are HSE06's by our DFT code for the crystal's own cell, whose atoms were relaxed likewise, but on a k-mesh and with its symmetry kept. That narrowed the gap by 0.01 eV.", "At each structure's end our DFT code searched for a lower electronic state, with the net spin free. The atoms were held in that search, so it can miss a state that is lower only once they have moved. For the states that count it found none more than 0.03 eV lower.", "With r²SCAN, VASP also relaxed the states that are stable or nearly so in a larger supercell, of 252 atoms whose images lie 15.1 Å apart, and corrected them likewise. That changed their energies by −0.01 eV at 0, −0.02 eV at −1 and −0.05 eV at −2. HSE06 wasn't run in that cell, and its energies at those charges are given the same changes. Any other charge takes the change of the nearest one that was repeated.", "As the Fermi level rises through the gap, the defect's charge goes from 0 to −2. (0/−2) lies 3.63 eV above the valence-band top and 0.13 eV below the conduction-band bottom. It takes more than one electron at once (negative U), and there the charge −1 lies 0.37 eV higher. No positive state was found to be stable in the gap.", "Counting from the valence-band top, the study from r²SCAN's energies, in HSE06's gap of 3.77 eV on r²SCAN's structure, has (0/−2) at 3.58 eV.", "At a charge of −2, it has 4 O at 2.25 to 2.70 Å, where Bi had 5 O at 2.12 to 2.57 Å (of which 1 O is now 2.91 Å away). At a charge of 0, it has 5 O at 1.86 to 2.08 Å, where Bi had 5 O at 2.12 to 2.57 Å (of which 2 O are now 3.68 to 3.74 Å away), and lies 1.6 Å off the site.", "The defect's own relaxation in HSE06 gained 0.11 eV at 0, 0.03 eV at −1 and 0.03 eV at −2.", "The following capture's numbers are only for information, and aren't settled, since one of its two states isn't counted as stable. At a charge of −2 the defect can capture a hole from the valence-band top, which frees 3.26 eV. The atoms then move, by 6.0 amu^½ Å in mass-weighted distance, and give 1.80 eV to phonons, so the emission peaks at 1.46 eV. Of that relaxation, 0.32 eV is the correction for the cell's size, mostly for the ions' polarisation beyond it. The motion and its forces are only those within the cell. By the forces that set off that motion, the phonons' mean energy is 39 meV, and so the Huang–Rhys factor is 46. That makes the band 0.62 eV wide at half its height in the cold, and 0.78 eV at 300 K. The two states' parabolas cross 0.29 eV up, which is the classical barrier to capture without light. Any error in HSE06's gap passes into these energies. This capture is at the level (−1/−2), 3.26 eV above the valence-band top and 0.50 eV below the conduction-band bottom. That isn't among the levels above, since the state at a charge of −1 misses being stable by 0.37 eV where it comes nearest. In that state, with one unpaired electron and 59% of the atoms' spin on one Ga, it has 3 O at 1.95 to 2.02 Å, where Bi had 5 O at 2.12 to 2.57 Å (of which 2 O are now 2.88 to 2.95 Å away), and lies 0.5 Å off the site.", "In such a compound of Bi and Ta, HSE06's gap may be too wide as well as too narrow, and the levels' depths err with it."], "on DD-RSH-CAM": ["Our DFT code then relaxed the perfect cell and three of the defect's structures in DD-RSH-CAM, on the same lattice. The perfect cell's atoms moved by up to 0.13 Å, which gained 1.07 eV, and the defect's structures were given the same moves beforehand. The valence-band top and the gap of 4.43 eV are DD-RSH-CAM's by our DFT code for the crystal's own cell, whose atoms were relaxed likewise, but on a k-mesh and with its symmetry kept. That narrowed the gap by 0.03 eV. DD-RSH-CAM's share of exact exchange falls from 100% at short range to 19% at long range, which is the inverse of the crystal's electronic permittivity, and is half way between at 0.3 Å. Where a band edge is made of d levels whose shell isn't full, DD-RSH-CAM's gap can be far too wide: by 1 to 3 eV in the monoxides from MnO to NiO (Liu et al., 2020, J. Phys.: Condens. Matter 32, 015502). In our tests it is 0.7 eV too wide in TiO₂, whose shell is empty, and in LiCoO₂, whose cobalt has no moment, it is 6.5 eV where HSE06 gives 4.2.", "At each structure's end our DFT code searched for a lower electronic state, with the net spin free. The atoms were held in that search, so it can miss a state that is lower only once they have moved. For the states that count it found none more than 0.03 eV lower.", "With r²SCAN, VASP also relaxed the states that are stable or nearly so in a larger supercell, of 252 atoms whose images lie 15.1 Å apart, and corrected them likewise. That changed their energies by −0.01 eV at 0, −0.02 eV at −1 and −0.05 eV at −2. DD-RSH-CAM wasn't run in that cell, and its energies at those charges are given the same changes. Any other charge takes the change of the nearest one that was repeated.", "As the Fermi level rises through the gap, the defect's charge goes from 0 to −2. (0/−2) lies 4.19 eV above the valence-band top and 0.24 eV below the conduction-band bottom. It takes more than one electron at once (negative U), and there the charge −1 lies 0.33 eV higher. No positive state was found to be stable in the gap.", "Counting from the valence-band top, the study from r²SCAN's energies, in HSE06's gap of 3.8 eV, has (0/−2) at 3.58 eV. That puts (0/−2) 0.19 eV below HSE06's conduction-band bottom.", "At a charge of −2, it has 4 O at 2.21 to 2.64 Å, where Bi had 4 O at 2.09 to 2.32 Å. At a charge of 0, it has 5 O at 1.84 to 2.12 Å, where Bi had 4 O at 2.09 to 2.32 Å (of which 1 O is now 3.79 Å away), and lies 1.7 Å off the site.", "The defect's own relaxation in DD-RSH-CAM gained 0.35 eV at 0, 0.08 eV at −1 and 0.07 eV at −2.", "The following capture's numbers are only for information, and aren't settled, since one of its two states isn't counted as stable. At a charge of −2 the defect can capture a hole from the valence-band top, which frees 3.86 eV. The atoms then move, by 6.0 amu^½ Å in mass-weighted distance, and give 1.89 eV to phonons, so the emission peaks at 1.97 eV. Of that relaxation, 0.32 eV is the correction for the cell's size, mostly for the ions' polarisation beyond it. The motion and its forces are only those within the cell. By the forces that set off that motion, the phonons' mean energy is 41 meV, and so the Huang–Rhys factor is 46. That makes the band 0.66 eV wide at half its height in the cold, and 0.81 eV at 300 K. The two states' parabolas cross 0.51 eV up, which is the classical barrier to capture without light. Any error in DD-RSH-CAM's gap passes into these energies. This capture is at the level (−1/−2), 3.86 eV above the valence-band top and 0.57 eV below the conduction-band bottom. That isn't among the levels above, since the state at a charge of −1 misses being stable by 0.33 eV where it comes nearest. In that state, with one unpaired electron and 59% of the atoms' spin on one Ga, it has 3 O at 1.93 to 1.99 Å, where Bi had 4 O at 2.09 to 2.32 Å (of which 1 O is now 2.81 Å away), and lies 0.5 Å off the site."]}, "run_times": ["HSE06 single point, with a search for lower states, in our DFT code (112 atoms): 26 s on one H200.", "HSE06 relaxation, with a search for lower states, in our DFT code (112 atoms): 28 s on one H100.", "HSE06 band edges of the host in our DFT code (28 atoms): 61 s on 16 vCPUs (AMD EPYC).", "HSE06 relaxation of the host's own cell in our DFT code (28 atoms): 318 s on 8 vCPUs (AMD EPYC).", "HSE06 band edges of the host in our DFT code (28 atoms): 111 s on 8 vCPUs (AMD EPYC).", "HSE06 relaxation, with a search for lower states, in our DFT code, 3 runs (112 atoms): 2,159 to 2,797 s each on 8 vCPUs (Intel Xeon).", "DD-RSH-CAM single point, with a search for lower states, in our DFT code (112 atoms): 41 s on one H200.", "DD-RSH-CAM relaxation, with a search for lower states, in our DFT code (112 atoms): 42 s on one H100.", "DD-RSH-CAM band edges of the host in our DFT code (28 atoms): 129 s on 16 vCPUs (AMD EPYC).", "DD-RSH-CAM relaxation of the host's own cell in our DFT code (28 atoms): 524 s on 8 vCPUs (AMD EPYC).", "DD-RSH-CAM band edges of the host in our DFT code (28 atoms): 783 s on 8 vCPUs (Intel Xeon).", "DD-RSH-CAM relaxation, with a search for lower states, in our DFT code, 3 runs (112 atoms): 5,352 to 7,517 s each on 8 vCPUs (AMD EPYC, Intel Xeon).", "HSE06 single point, with a search for lower states, in our DFT code (112 atoms): 1,486 s on 8 vCPUs (AMD EPYC).", "DD-RSH-CAM single point, with a search for lower states, in our DFT code (112 atoms): 1,759 s on 8 vCPUs (Intel Xeon).", "HSE06 single point of a reference in our DFT code, 2 runs (2 to 4 atoms): 30 to 37 s each on 8 vCPUs (AMD EPYC).", "r²SCAN single point, with a search for lower states, in our DFT code, 3 runs (112 atoms): 124 to 214 s each on 8 vCPUs (AMD EPYC, Intel Xeon).", "r²SCAN single point of a reference in our DFT code, 2 runs (2 to 4 atoms): 4 to 5 s each on 8 vCPUs (AMD EPYC)."]}